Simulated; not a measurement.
{"formula": "Mg3BiSb", "space_group": "P3m1", "property": "large polarons", "method": {"name": "r²SCAN+rVV10, by Fröhlich's model and Feynman's solution of it, from the band masses, the Born charges and the vibrations at Γ, with the response to a field in r²SCAN", "program": "dft", "known_error": "In our tests on six simple semiconductors and halides, the electrons' coupling lay within 20% of the value that follows from measurements in five (listed by Devreese, arXiv:cond-mat/0004497) and was half of it in CuCl (whose measured phonon we took from memory), and holes, edges of d or f bands and compounds of Pb, Bi or Po weren't tested."}, "notes": ["Spin–orbit coupling is left out. Where an edge is made of the levels of Bi or Sb, other than s levels, it can change that carrier's mass severalfold, and the other values change with the mass.", "Masses are in electron masses, at the polar phonons' energy from each band edge, and α is the Fröhlich coupling. The model leaves out short-range forces, which can trap a carrier whatever its α.", "Here k is in the reciprocal vectors of the cell that is given.", "The remaining notes are on the crystal's structure and ground state.", "The ground state's two gaps alone don't show whether spin–orbit coupling has inverted the bands.", "Without spin–orbit coupling, the gap in r²SCAN+rVV10 of a compound of Pb, Bi or Po can be far wider than the real one, as it is in PbTe and Bi₂Te₃.", "With spin–orbit coupling a gap in r²SCAN+rVV10 is usually too narrow, unless the bands are inverted, so it needn't be nearer the real one than the gap without."], "caution": "Some of these results are doubtful; see the notes after them.", "structure": {"cell": {"a": 4.599, "c": 7.295}, "sites": [["Mg", "1a", 0, 0, 0], ["Mg", "1b", "1/3", "2/3", 0.2624], ["Mg", "1c", "2/3", "1/3", 0.6403], ["Bi", "1a", 0, 0, 0.412], ["Sb", "1b", "1/3", "2/3", 0.8627]], "relaxed_in": "r²SCAN+rVV10", "starting_structure": "a calculated one from the Materials Project"}, "values": {"electron_frohlich_coupling": 0.431, "electron_polaron_binding_meV": 11, "electron_polaron_mass_m_e": 0.2, "hole_frohlich_coupling": 0.592, "hole_polaron_binding_meV": 15, "hole_polaron_mass_m_e": 0.25, "mean_longitudinal_polar_phonon_meV": 25}, "ground_state": {"method": "r²SCAN+rVV10", "program": "dft", "energy_above_hull_meV_per_atom": 6, "magnetic_order": "none"}, "notes_on_the_results": {"notes": ["ε∞ is 12.81 and ε₀ is 27.1, and 1/ε∞ − 1/ε₀, as a mean over directions, is 0.0413. The longitudinal polar modes that screen most lie between 20 and 31 meV.", "Electrons, at a point near k = (0.43, 0, 0.35): the conductivity mass is 0.19, and α uses ⟨√m⟩² = 0.20. Summed over the polar modes, α is 0.43, and with a mean phonon of 25 meV the length √(ħ/2mω) is 27.4 Å. The polaron is bound by 11.0 meV, and its mass is 0.20. By direction and band, the masses run from about 0.13 to 0.44 or more, so one mass stands for them only roughly. Another valley at K, 0.09 eV further from the gap, is left out.", "Holes, at Γ: the conductivity mass is 0.21, and α uses ⟨√m⟩² = 0.36. Summed over the polar modes, α is 0.59, and with a mean phonon of 25 meV the length √(ħ/2mω) is 20.3 Å. The polaron is bound by 15.2 meV, and its mass is 0.25. With the band's anisotropy, the coupling is taken to add to the polaron's mass as α = 1.14 would in a round band. By direction and band, the masses run from about 0.058 to 1.4 or more, so one mass stands for them only roughly.", "With so narrow a calculated gap, ε∞ and a light band's mass can be far off, and the polarons' values with them.", "Spin–orbit coupling more than halves the gap in r²SCAN+rVV10, so these values, which leave it out, may be far off."]}, "run_times": {"this_property": ["r²SCAN+rVV10 finite-difference Γ-point phonons with their ground state (5 atoms, 240 k-points): 82 s on 4 vCPUs (Intel Xeon Platinum 8488C).", "r²SCAN DFPT permittivity and Born charges with their ground state (5 atoms, 240 k-points, further k-points of its own for the field's response): 1.7 min on 4 vCPUs (Intel Xeon 6975P-C).", "r²SCAN+rVV10 single point with band energies, 6 runs (5 atoms, 240 k-points): from 8 s (bands at 1 k-point) to 20 s (bands at 197 k-points) on 4 vCPUs (AMD EPYC), summing to 66 s.", "Together these used 17 vCPU-minutes."]}}